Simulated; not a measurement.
{"formula": "Y3ScSe4", "space_group": "Cmmm", "property": "electric field gradients and quadrupole couplings", "method": {"name": "r²SCAN", "program": "dft", "known_error": "In our tests on 74 crystals, 83 quadrupole couplings of various elements lay typically 10% from the measured ones, and within 25% four times in five, though small ones can be far off."}, "notes": ["The gradients are for atoms at rest. Vzz is the tensor's principal value of largest size. A coupling is the size of eQVzz/h, for the isotope's tabulated quadrupole moment Q (Stone, IAEA, INDC(NDS)-0833, 2021). A site's number counts its element's sites in the structure's order."], "caution": "Some of these results are doubtful; see the notes after them.", "values": {"sites": {"Y1": {"Vzz_1e21_V_per_m2": -0.07, "asymmetry": 0.75}, "Y2": {"Vzz_1e21_V_per_m2": -0.24, "asymmetry": 0.68}, "Sc": {"Vzz_1e21_V_per_m2": 0.04, "asymmetry": 0.84, "Vzz_axis": "along a", "isotope": "45Sc", "quadrupole_coupling_size_MHz": 0.238, "highest_NQR_line_MHz": 0.047}, "Se1": {"Vzz_1e21_V_per_m2": -2.5, "asymmetry": 0.04}, "Se2": {"Vzz_1e21_V_per_m2": 2.44, "asymmetry": 0.05}}}, "structure": {"cell": {"a": 8.051, "b": 11.382, "c": 4.024}, "sites": [["Y", "2a", 0, 0, 0], ["Y", "4f", 0.25, 0.25, 0.5], ["Sc", "2b", 0.5, 0, 0], ["Se", "4h", 0.26, 0, 0.5], ["Se", "4i", 0, 0.2551, 0]], "relaxed_in": "r²SCAN", "starting_structure": "a calculated one from the Alexandria database"}, "ground_state": {"method": "r²SCAN", "program": "dft", "energy_above_hull_meV_per_atom": 20, "magnetic_order": "none"}, "notes_on_the_results": {"notes": ["At Sc, a coarser mesh of k-points changes the gradient by 15%.", "At Y1, Y2, Se1 and Se2, a coarser mesh of k-points may change the gradient by up to a quarter, or by 0.04 × 10²¹ V/m² where it is small.", "Where the asymmetry is near 1, Vzz's sign and axis say little."]}, "run_times": {"this_property": ["r²SCAN single point with electric field gradients, 2 runs (8 atoms): 10 s (1,024 k-points) and 16 s (2,000 k-points) on 16 vCPUs (AMD EPYC)."]}}